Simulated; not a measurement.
{"formula": "CrThO4(IO3)2", "space_group": "P2_12_12_1", "property": "effective masses", "method": {"name": "r²SCAN without spin–orbit coupling or phonons, as the bare bands' conductivity masses, averaged over each edge's carriers at 300 K", "program": "The DFT code and BoltzTraP2 26.3.1"}, "notes": ["A carrier's mass is the harmonic mean over directions.", "The distance to the next band is the least at one k-point, among the states within 0.1 eV of the edge.", "In reality an actinide's 5f bands are much changed by spin–orbit coupling and by correlation, which are left out, so the figures for any edge that is made of them are only a rough guide.", "Coordinates of k are in the reciprocal axes of the conventional cell.", "The remaining notes are on the crystal's structure and ground state.", "In a chromate or an alkali metal's vanadate, the gap in r²SCAN can be too wide, as four were by 15 to 23% in our tests."], "caution": "Some of these results are doubtful; see the notes after them.", "values": {"electron_mass_mₑ": 13, "electron_masses_by_direction_mₑ": {"along b": 5.9, "along a": 28, "along c": 35}, "electron_density_of_states_mass_mₑ": 12, "effective_density_of_conduction_states_at_300_K_per_cm3": 1e+21, "conduction_bottom_at": "zone-boundary point k = (0.5, 0, 0)", "distance_to_the_next_conduction_band_eV": 0.0, "hole_mass_mₑ": 8.8, "hole_masses_by_direction_mₑ": {"along c": 7.8, "along b": 9.2, "along a": 9.6}, "hole_density_of_states_mass_mₑ": 9.3, "effective_density_of_valence_states_at_300_K_per_cm3": 7.1e+20, "valence_top_at": "near k = (0, 0, 0.39)", "distance_to_the_next_valence_band_eV": 0.0}, "structure": {"cell": {"a": 7.5, "b": 9.347, "c": 11.989}, "sites": [["Cr", "4a", 0.1906, 0.053, 0.1978], ["Th", "4a", 0.2174, 0.5221, 0.6747], ["I", "4a", 0.1482, 0.7605, 0.9553], ["I", "4a", 0.2178, 0.232, 0.9184], ["O", "4a", 0.0121, 0.6758, 0.5744], ["O", "4a", 0.0062, 0.9757, 0.245], ["O", "4a", 0.068, 0.3515, 0.5517], ["O", "4a", 0.0813, 0.6512, 0.0724], ["O", "4a", 0.1191, 0.634, 0.8407], ["O", "4a", 0.1449, 0.974, 0.7874], ["O", "4a", 0.1579, 0.2251, 0.1835], ["O", "4a", 0.178, 0.3942, 0.9957], ["O", "4a", 0.2171, 0.3095, 0.7808], ["O", "4a", 0.2411, 0.9893, 0.0763]], "relaxed_in": "r²SCAN", "starting_structure": "a calculated one from the Materials Project"}, "ground_state": {"method": "r²SCAN", "program": "dft", "energy_above_hull_meV_per_atom": 0, "magnetic_order": "none"}, "notes_on_the_results": {"notes": ["Two bands meet at the conduction bottom, to within 5 meV."], "on_the_method": {"known_error": "We have no test on bands as narrow as its electrons' and holes', whose masses depend strongly on the functional, and whose real carriers often hop as small polarons."}}, "run_times": {"this_property": ["r²SCAN single point with band energies, 6 runs (56 atoms, 12 k-points): from 30 s (bands at 20 k-points) to 12 min (bands at 320 k-points) on 16 vCPUs, summing to 25 min.", "BoltzTraP2, band interpolation and Boltzmann transport (56 atoms, 19 bands, 231 irreducible k-points): 6 s on 4 vCPUs (AMD EPYC).", "Together these used 6.6 vCPU-hours."]}}